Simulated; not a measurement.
{"fragment": "AlClF", "formula": "AlClF", "face": "γ-TiAl(110)", "about": "Part of a network of reactions for the thermal atomic layer deposition of TiAl on itself. The slab was cut from the crystal at rev-vdW-DF2's lattice (a = 2.808, c = 4.064 Å), and is 8.4 Å thick, with its lowest 57% of atoms held and Al outermost. Its indices are those of the usual four-atom cell, whose a is √2 times that one. In rev-vdW-DF2 it had the lowest surface energy, by only 1 to 3%, of 8 endings of 5 low-index faces that aren't polar, each in its smallest cell, at chemical potentials midway between those of the film's equilibria with its two neighbouring solids. In rev-vdW-DF2's tests of this slab with Cl, CO and an adatom, a finer k-mesh than the energies' moved an energy of adsorption by up to 0.02 eV (1.3%), a wider cell (where the site was the same) by 0.02 eV (1.4%), and more held layers by 0.09 eV (6.0%), where the percentages are of those energies' mean size. The film is taken to be this form of the crystal, though it may grow in another, or be amorphous. The clean slab has no moment in rev-vdW-DF2, but r²SCAN+rVV10 has a magnetic state that is 5 meV an atom lower, which isn't used.", "method": "Plane-wave PAW DFT. rev-vdW-DF2 made the structures and vibrations, from starts that learned potentials proposed, and r²SCAN+rVV10, optB88-vdW and RPBE are single points on those structures. optB88-vdW is close kin to rev-vdW-DF2, so their agreement shows little, and RPBE has no dispersion, so it binds large fragments too weakly. A star marks what is adsorbed. Each fragment is alone in its cell on a clean face, where a film that grows is crowded and rough. Energies are electronic, with no zero-point energy unless they say so. The slab is Al48Ti36, with its lowest 48 atoms held, in a cell of 1.37 nm² by 25 Å, with a dipole correction. Its k-mesh is 2×2 shifted for structures and 3×3 for energies, which are extrapolated from a Gaussian smearing of 0.2 eV. Each energy had a search for lower electronic states. rev-vdW-DF2's also tested for a magnet, and the other methods have spin only where it found one. Free molecules and solids were relaxed in rev-vdW-DF2 too, in cells and meshes of their own, and each method has one cutoff for them and the slab. Atoms count as bonded within 1.22 times the sum of their covalent radii plus 0.1 Å, and hollows of different stacking aren't told apart. Wavenumbers are with the slab held still, so by the reduced mass the stretch of a bond to one of its atoms is too low, by up to about half where that atom is much the lighter.", "search": "The learned potential PET-MAD relaxed 48 starts, which were made by docking it at random sites. It then tried 32 changes to the lowest. Another learned potential relaxed 48 more starts. DFT relaxed 4 of the proposed structures.", "known_errors": ["Against 9 binding energies of H, O and small molecules on Ru, Rh and Ir, derived from measurements, the mean absolute error was 0.33 eV (29% of the mean size) in rev-vdW-DF2, 0.49 (43%) in r²SCAN+rVV10, 0.33 (29%) in optB88-vdW and 0.29 (25%) in RPBE. In rev-vdW-DF2, all of them were too strong. RPBE's error is mostly that of NH₃ and two alkanes, which it binds too weakly or not at all. In rev-vdW-DF2, 7 differences between them of over 0.2 eV (0.61 on average) were 25% off, and 100% had the right sign. So rev-vdW-DF2 missed our pass mark (0.2 eV and 25%, with differences under 50% off and 85% right in sign). Trends between faces are barely tested. No measured case had a halogen, a precursor or a large ligand, or was on Mo or a compound.", "In all 26 whole reactions that were checked against tabulated enthalpies (of metal halides, carbonyls and RuO₄), all four methods put the way from the gaseous precursor to the film too far uphill, by a mean 1.6 to 1.9 eV a molecule (47% to 57% of the mean size). Their spread doesn't show this error, and how it's shared among the steps is unknown.", "A random 75 early fragments were searched again, about three times as hard and from another seed. In rev-vdW-DF2 that found a state over 0.1 eV lower (3% of a mean formation energy) in 6 of them, by at most 0.8 eV. The larger ones among them had had about 50 to 65 starts on PET-MAD, where later ones have 112."], "first_starts_that_became_something_else_on_PET-MAD": {"AlF* + Cl*": 4}, "formation_energy_eV": {"reaction": "Al(solid) + HCl(g) + HF(g) → AlClF* + H2(g)", "rev-vdW-DF2": -3.77, "r²SCAN+rVV10": -4.0, "optB88-vdW": -4.0, "RPBE": -3.26, "range": "0.74 eV, 20% of their mean size (0.23 eV without RPBE)", "signs": "agree"}, "in_rev-vdW-DF2": {"bonded": "Al to 4 Al and 1 Ti; F to 1 Al", "bonds_to_the_slab_Å": {"Al1–Ti(s)": [2.61], "Al1–Al(s)": [2.73, 2.85, 2.89, 3.01], "F3–Al(s)": [1.91]}, "own_bonds_Å": {"Al1–Cl2": 2.14, "Al1–F3": 1.85}, "bader_charge_e": -0.75, "bader_charges_e": {"Al1": 1.04, "Cl2": -0.81, "F3": -0.97}, "work_function_eV": {"clean": 4.29, "with_it": 4.72}, "d_band_centre_of_the_bonded_atoms_when_clean_eV": 1.13, "largest_move_of_a_slab_atom_Å": 0.2, "poses_and_their_eV_above_it_on_the_structures_mesh": [["Al to 4 Al and 1 Ti; F to 1 Al", 0.0], ["Al to 4 Al and 1 Ti; Cl to 1 Al", 0.13]], "structure_Å": "Al1 0.00 0.00 1.32; Cl2 0.85 -0.68 3.16; F3 -1.40 1.06 1.88; Ti(s) 0.08 -0.17 -1.29; Al(s) 2.20 1.24 -0.01; Al(s) -2.10 1.28 0.12; Al(s) 2.20 -1.56 -0.01; Al(s) -2.00 -1.58 -0.04"}, "run_times": ["a search for a fragment's poses with the learned potential PET-MAD (87 atoms): 221 s on 16 vCPUs (AMD EPYC).", "relaxations with a learned potential, and not DFT (87 atoms): 9 s on one shared H100.", "rev-vdW-DF2 relaxation of a slab, 5 runs (84 to 87 atoms): 24 to 208 s each on 16 vCPUs (AMD EPYC, Intel Xeon).", "rev-vdW-DF2 single point on a slab, with a search for lower electronic states, 3 runs (84 to 87 atoms): 22 to 518 s each on 16 vCPUs (AMD EPYC, Intel Xeon).", "r²SCAN+rVV10 single point on a slab, with a search for lower electronic states, 2 runs (84 to 87 atoms): 85 to 319 s each on 16 vCPUs (AMD EPYC, Intel Xeon).", "optB88-vdW single point on a slab, with a search for lower electronic states, 2 runs (84 to 87 atoms): 35 to 39 s each on 16 vCPUs (AMD EPYC).", "RPBE single point on a slab, with a search for lower electronic states, 2 runs (84 to 87 atoms): 26 to 31 s each on 16 vCPUs (AMD EPYC, Intel Xeon).", "rev-vdW-DF2 force constants of an adsorbate by finite differences in the DFT code (87 atoms): 208 s on 16 vCPUs (AMD EPYC)."]}